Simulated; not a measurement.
{"formula": "CsRb2V3F12", "space_group": "P-1", "property": "refractive index and optical absorption", "method": {"name": "r²SCAN+U by independent particles, moved to HSE06's gap, without excitons, local fields, phonons or spin–orbit coupling", "program": "dft", "known_error": "We have no test on magnets, and in our tests on 54 other crystals with direct gaps over 1.2 eV, it missed the refractive index measured below the gap by 3% on average."}, "notes": ["In a magnet one shift for all transitions is crude, and those within an ion's own shell, which colour many such crystals, are missing.", "The onsets share the error of HSE06's gap. In our tests on 44 magnetic insulators of 3d metals, HSE06 missed the measured gap, mostly an edge of absorption, by 0.7 eV on average, and was usually too wide.", "Coordinates of k are in the reciprocal axes of the conventional cell.", "The remaining notes are on the crystal's structure and ground state.", "The crystal's structure is within 0.1 Å of space group C2/m.", "In our tests on five chlorides and bromides, the gap in r²SCAN with a U was up to 1.5 eV too narrow. We have tested no fluoride, whose gap may be several eV too narrow.", "r²SCAN+U can choose the wrong magnetic order, or give one to a crystal that really has none.", "With a U, an order of the d orbitals can distort a crystal far more than it really does."], "caution": "Some of these results are doubtful; see the notes after them.", "values": {"refractive_index_at_long_wavelengths": 1.49, "electronic_permittivity": 2.22, "refractive_index_at_589_nm": 1.51, "refractive_index_at_589_nm_by_polarisation": {"at 10° from c": 1.49, "at 21° from b": 1.5, "nearly perpendicular to the bc plane": 1.53}, "birefringence_at_long_wavelengths": 0.046, "birefringence_at_589_nm": 0.043, "abbe_number": 36, "onset_of_direct_absorption_at_1_per_μm_eV": 3.34, "onset_above_band_gap_eV": 0.01, "onset_of_direct_absorption_at_10_per_μm_eV": 6.82, "direct_absorption_at_589_nm_per_μm": 0, "efficiency_of_an_ideal_solar_cell_0.5_μm_thick_by_direct_absorption_percent": 1.5}, "structure": {"cell": {"a": 7.417, "b": 7.492, "c": 7.499, "alpha": 60.11, "beta": 63.69, "gamma": 63.88}, "sites": [["Cs", "1a", 0, 0, 0], ["Rb", "2i", 0.1279, 0.6564, 0.6512], ["V", "1d", 0.5, 0, 0], ["V", "1e", 0.5, 0.5, 0], ["V", "1f", 0.5, 0, 0.5], ["F", "2i", 0.2109, 0.0588, 0.5475], ["F", "2i", 0.2116, 0.5473, 0.0566], ["F", "2i", 0.2211, 0.1212, 0.1281], ["F", "2i", 0.432, 0.1035, 0.7338], ["F", "2i", 0.432, 0.7235, 0.1023], ["F", "2i", 0.4942, 0.2929, 0.3028]], "relaxed_in": "r²SCAN+U (U = 1 eV on V)", "starting_structure": "a calculated one from the Alexandria database"}, "ground_state": {"method": "r²SCAN+U", "program": "dft", "energy_above_hull_meV_per_atom": 26, "magnetic_order": "ferromagnetic", "kind_of_order_is_decided_in_this_method": false}, "notes_on_the_results": {"notes": ["Every transition is moved up by 1.63 eV, which makes the least direct gap 3.34 eV, as in HSE06. That is also its band gap, to within 0.02 eV.", "The transition across r²SCAN+U's least direct gap, at the zone-boundary point k = (0.5, 0.5, 0.5), is weak: its Kane energy 2|p|²/m is 0.02 eV, as a mean over polarisations. No transition at that point up to 3.0 eV higher has a mean Kane energy of 1 eV.", "Some polarisation reaches 1 per μm at 3.34 eV, but from 4.14 to 4.89 eV none does, and only at 6.53 eV do they all. The first polarisation lies at 7° from b and the last at 35° from c, 60° apart. In between, the strongest absorption falls back to 0.00 per μm, at 4.40 eV.", "Up to 10 eV, the mean ε₂, smoothed by 0.1 eV, has peaks of 0.41 at 3.5 eV, 0.14 at 5.5 eV, 0.81 at 7.2 eV and 0.80 at 8.6 eV.", "A weaker band lies below the main absorption, and the onset at 1 per μm may be either's.", "The remaining notes are on the crystal's structure and ground state.", "The crystal's relaxation moved far from the starting structure.", "The crystal's relaxation began in space group R-3m with 18 atoms in the primitive cell, and didn't keep that symmetry.", "The magnetic order is undecided, since an order that lay near or below parallel spins in rougher runs has no final run on this structure."]}, "run_times": {"this_property": ["HSE06 single point with band energies (18 atoms, 3×3×3 k-mesh, bands at 7 k-points, spin-polarised): 1.9 min on 16 vCPUs (Intel Xeon).", "r²SCAN+U single point with independent-particle optics (18 atoms, 128 k-points, 156 bands, k·p interpolation between the k-points, spin-polarised): 2.0 min on 16 vCPUs (Intel Xeon).", "r²SCAN+U single point with independent-particle optics (18 atoms, 128 k-points, 1 k-point for the optics, 43 empty bands, spin-polarised): 3.0 min on 16 vCPUs (Intel Xeon).", "Together these used 1.9 vCPU-hours."]}}